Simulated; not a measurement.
{"series": "Guests on Dy's site in Dy2O3 (Ia-3)", "what_changes": "the guest", "about": "These values are gathered from the members' own records, and the series may have further members that aren't given here. A pair of members is compared in the methods that have both. The methods disagree on it if two put it in opposite orders, each by more than any stated margin, and it's otherwise too close to tell if one is within that margin. Signs are counted likewise. A percentage is null where the mean size is within the margin. Agreement between methods doesn't show that they're right.", "quantities": [{"quantity": "formation energy from the elements at 0 K, with the Fermi level in mid-gap, in eV", "methods_and_checks": ["The guest comes from its element at 0 K, and any atom that it replaces returns to its own, so no compound limits their chemical potentials. The Fermi level is in the middle of HSE06's gap, and each method has its own lowest charge there. The elements have r²SCAN's structures and magnetic orders in each method, but for weak moments and moves worth under 0.05 eV, and any change that r²SCAN found in a larger supercell is added in each. Unless it's noted otherwise, the r²SCAN and rev-vdW-DF2 values are VASP's, shifted by our DFT code's difference from it on single points in r²SCAN. The HSE06 value comes from the same code and supercells as its levels, with no dispersion forces. The rev-vdW-DF2 value comes from single points in VASP on r²SCAN's structures and spins, at each charge within 0.5 eV of the lowest in r²SCAN. HSE06's and rev-vdW-DF2's formation energies haven't been checked against measurements."], "members": [{"member": "Li", "note": "The shift of VASP's values is 0.23 eV downwards. The 4f electrons of Dy are held in the core, in the metal too, which may move all these values alike by some tenths of an eV. It was also given starting structures that our other runs suggested, which other members may have lacked.", "r²SCAN": 6.48, "rev-vdW-DF2": 6.0}, {"member": "Be", "note": "The shift of VASP's values is 0.22 eV downwards. The 4f electrons of Dy are held in the core, in the metal too, which may move all these values alike by some tenths of an eV.", "r²SCAN": 5.39, "rev-vdW-DF2": 5.05}, {"member": "B", "note": "The shift of VASP's values is 0.28 eV downwards. The 4f electrons of Dy are held in the core, in the metal too, which may move all these values alike by some tenths of an eV.", "r²SCAN": 5.38, "rev-vdW-DF2": 5.19}, {"member": "C", "note": "The shift of VASP's values is 0.41 eV downwards. The 4f electrons of Dy are held in the core, in the metal too, which may move all these values alike by some tenths of an eV.", "r²SCAN": 8.84, "rev-vdW-DF2": 8.52}, {"member": "Na", "note": "The shift of VASP's values is 0.22 eV downwards. The 4f electrons of Dy are held in the core, in the metal too, which may move all these values alike by some tenths of an eV.", "r²SCAN": 6.41, "rev-vdW-DF2": 6.08}, {"member": "Mg", "note": "The 4f electrons of Dy are held in the core, in the metal too, which may move all these values alike by some tenths of an eV.", "r²SCAN": 3.85, "rev-vdW-DF2": 3.48}, {"member": "Al", "note": "The 4f electrons of Dy are held in the core, in the metal too, which may move all these values alike by some tenths of an eV.", "r²SCAN": 3.03, "rev-vdW-DF2": 2.7}, {"member": "Si", "note": "The shift of VASP's values is 0.23 eV downwards. The 4f electrons of Dy are held in the core, in the metal too, which may move all these values alike by some tenths of an eV.", "r²SCAN": 3.3, "rev-vdW-DF2": 3.22}, {"member": "P", "note": "The shift of VASP's values is 0.27 eV downwards. The 4f electrons of Dy are held in the core, in the metal too, which may move all these values alike by some tenths of an eV.", "r²SCAN": 5.83, "rev-vdW-DF2": 6.06}, {"member": "K", "note": "The shift of VASP's values is 0.29 eV downwards. The 4f electrons of Dy are held in the core, in the metal too, which may move all these values alike by some tenths of an eV. In HSE06 and DD-RSH-CAM a state came from a start with a further trapped hole, which r²SCAN wasn't given.", "r²SCAN": 6.83, "rev-vdW-DF2": 6.4}, {"member": "Ca", "note": "The shift of VASP's values is 0.30 eV downwards. The 4f electrons of Dy are held in the core, in the metal too, which may move all these values alike by some tenths of an eV.", "r²SCAN": 2.34, "rev-vdW-DF2": 2.02}, {"member": "Sc", "note": "The shift of VASP's values is 0.27 eV downwards. The 4f electrons of Dy are held in the core, in the metal too, which may move all these values alike by some tenths of an eV.", "r²SCAN": 0.14, "rev-vdW-DF2": 0.03}, {"member": "Ti", "note": "The shift of VASP's values is 0.28 eV downwards. The 4f electrons of Dy are held in the core, in the metal too, which may move all these values alike by some tenths of an eV.", "r²SCAN": 1.07, "rev-vdW-DF2": 1.01}, {"member": "V", "note": "The shift of VASP's values is 0.31 eV downwards. The 4f electrons of Dy are held in the core, in the metal too, which may move all these values alike by some tenths of an eV.", "r²SCAN": 3.61, "rev-vdW-DF2": 3.72}, {"member": "Cr", "note": "The shift of VASP's values is 0.21 eV downwards. The 4f electrons of Dy are held in the core, in the metal too, which may move all these values alike by some tenths of an eV.", "r²SCAN": 4.47, "rev-vdW-DF2": 4.82}, {"member": "Fe", "note": "The shift of VASP's values is 0.30 eV downwards. The 4f electrons of Dy are held in the core, in the metal too, which may move all these values alike by some tenths of an eV.", "r²SCAN": 6.36, "rev-vdW-DF2": 6.65}, {"member": "Co", "note": "The shift of VASP's values is 0.27 eV downwards. The 4f electrons of Dy are held in the core, in the metal too, which may move all these values alike by some tenths of an eV. At a charge of +3 the larger supercell gave no usable energy for its lowest state.", "r²SCAN": 7.78, "rev-vdW-DF2": 8.27}, {"member": "Ni", "note": "The shift of VASP's values is 0.28 eV downwards. The 4f electrons of Dy are held in the core, in the metal too, which may move all these values alike by some tenths of an eV.", "r²SCAN": 7.81, "rev-vdW-DF2": 8.22}, {"member": "Cu", "note": "The shift of VASP's values is 0.25 eV downwards. The 4f electrons of Dy are held in the core, in the metal too, which may move all these values alike by some tenths of an eV. It was also given starting structures that our other runs suggested, which other members may have lacked.", "r²SCAN": 9.01, "rev-vdW-DF2": 8.8}, {"member": "Zn", "note": "The shift of VASP's values is 0.23 eV downwards. The 4f electrons of Dy are held in the core, in the metal too, which may move all these values alike by some tenths of an eV.", "r²SCAN": 6.84, "rev-vdW-DF2": 6.52}, {"member": "Ga", "note": "The shift of VASP's values is 0.22 eV downwards. The 4f electrons of Dy are held in the core, in the metal too, which may move all these values alike by some tenths of an eV.", "r²SCAN": 5.56, "rev-vdW-DF2": 5.29}, {"member": "Ge", "note": "The shift of VASP's values is 0.21 eV downwards. The 4f electrons of Dy are held in the core, in the metal too, which may move all these values alike by some tenths of an eV.", "r²SCAN": 6.21, "rev-vdW-DF2": 5.85}, {"member": "As", "note": "The shift of VASP's values is 0.28 eV downwards. The 4f electrons of Dy are held in the core, in the metal too, which may move all these values alike by some tenths of an eV.", "r²SCAN": 7.46, "rev-vdW-DF2": 6.89}, {"member": "Sr", "note": "The shift of VASP's values is 0.30 eV downwards. The 4f electrons of Dy are held in the core, in the metal too, which may move all these values alike by some tenths of an eV.", "r²SCAN": 2.87, "rev-vdW-DF2": 2.57}, {"member": "Y", "note": "The shift of VASP's values is 0.26 eV downwards. The 4f electrons of Dy are held in the core, in the metal too, which may move all these values alike by some tenths of an eV.", "r²SCAN": -0.23, "rev-vdW-DF2": -0.3}, {"member": "Zr", "note": "The shift of VASP's values is 0.24 eV downwards. The 4f electrons of Dy are held in the core, in the metal too, which may move all these values alike by some tenths of an eV.", "r²SCAN": -0.63, "rev-vdW-DF2": -0.58}, {"member": "Nb", "note": "The shift of VASP's values is 0.22 eV downwards. The 4f electrons of Dy are held in the core, in the metal too, which may move all these values alike by some tenths of an eV.", "r²SCAN": 1.57, "rev-vdW-DF2": 1.59}, {"member": "Mo", "note": "The shift of VASP's values is 0.26 eV downwards. The 4f electrons of Dy are held in the core, in the metal too, which may move all these values alike by some tenths of an eV.", "r²SCAN": 5.01, "rev-vdW-DF2": 4.96}, {"member": "Ru", "note": "The shift of VASP's values is 0.32 eV downwards. The 4f electrons of Dy are held in the core, in the metal too, which may move all these values alike by some tenths of an eV. It has no larger supercell.", "r²SCAN": 7.91, "rev-vdW-DF2": 7.98}, {"member": "Rh", "note": "The shift of VASP's values is 0.22 eV downwards. The 4f electrons of Dy are held in the core, in the metal too, which may move all these values alike by some tenths of an eV.", "r²SCAN": 8.21, "rev-vdW-DF2": 8.06}, {"member": "Pd", "note": "The charge in mid-gap is −1 in r²SCAN, 0 in rev-vdW-DF2. The shift of VASP's values is 0.26 eV downwards. The 4f electrons of Dy are held in the core, in the metal too, which may move all these values alike by some tenths of an eV.", "r²SCAN": 9.26, "rev-vdW-DF2": 9.03}, {"member": "Ag", "note": "The shift of VASP's values is 0.27 eV downwards. The 4f electrons of Dy are held in the core, in the metal too, which may move all these values alike by some tenths of an eV.", "r²SCAN": 9.47, "rev-vdW-DF2": 9.09}, {"member": "Cd", "note": "The shift of VASP's values is 0.30 eV downwards. The 4f electrons of Dy are held in the core, in the metal too, which may move all these values alike by some tenths of an eV.", "r²SCAN": 6.69, "rev-vdW-DF2": 6.5}, {"member": "In", "note": "The shift of VASP's values is 0.29 eV downwards. The 4f electrons of Dy are held in the core, in the metal too, which may move all these values alike by some tenths of an eV.", "r²SCAN": 5.15, "rev-vdW-DF2": 5.14}, {"member": "Sn", "note": "The shift of VASP's values is 0.31 eV downwards. The 4f electrons of Dy are held in the core, in the metal too, which may move all these values alike by some tenths of an eV.", "r²SCAN": 5.05, "rev-vdW-DF2": 4.93}, {"member": "Sb", "note": "The 4f electrons of Dy are held in the core, in the metal too, which may move all these values alike by some tenths of an eV. It was also given starting structures that our other runs suggested, which other members may have lacked.", "r²SCAN": 6.12, "rev-vdW-DF2": 6.14}, {"member": "Ba", "note": "The shift of VASP's values is 0.35 eV downwards. The 4f electrons of Dy are held in the core, in the metal too, which may move all these values alike by some tenths of an eV.", "r²SCAN": 3.85, "rev-vdW-DF2": 3.49}, {"member": "La", "note": "The shift of VASP's values is 0.27 eV downwards. The 4f electrons of Dy are held in the core, in the metal too, which may move all these values alike by some tenths of an eV.", "r²SCAN": 0.51, "rev-vdW-DF2": 0.42}, {"member": "Ce", "note": "The shift of VASP's values is 0.29 eV downwards. The 4f electrons of Dy are held in the core, in the metal too, which may move all these values alike by some tenths of an eV.", "r²SCAN": -0.29, "rev-vdW-DF2": -0.21}, {"member": "Er", "note": "The 4f electrons of Dy and Er are held in the core, in the metal too, which may move all these values alike by some tenths of an eV. Its 4f electrons are held in the core.", "r²SCAN": -0.11, "rev-vdW-DF2": -0.1}, {"member": "Hf", "note": "The 4f electrons of Dy are held in the core, in the metal too, which may move all these values alike by some tenths of an eV.", "r²SCAN": -0.81, "rev-vdW-DF2": -0.7}, {"member": "Ta", "note": "The shift of VASP's values is 0.29 eV downwards. The 4f electrons of Dy are held in the core, in the metal too, which may move all these values alike by some tenths of an eV.", "r²SCAN": 0.8, "rev-vdW-DF2": 0.89}, {"member": "W", "note": "The shift of VASP's values is 0.65 eV downwards. The 4f electrons of Dy are held in the core, in the metal too, which may move all these values alike by some tenths of an eV.", "r²SCAN": 4.38, "rev-vdW-DF2": 4.25}, {"member": "Re", "note": "The shift of VASP's values is 0.43 eV downwards. The 4f electrons of Dy are held in the core, in the metal too, which may move all these values alike by some tenths of an eV.", "r²SCAN": 6.49, "rev-vdW-DF2": 6.67}, {"member": "Pt", "note": "The shift of VASP's values is 0.29 eV downwards. The 4f electrons of Dy are held in the core, in the metal too, which may move all these values alike by some tenths of an eV.", "r²SCAN": 9.73, "rev-vdW-DF2": 9.39}, {"member": "Au", "note": "The charge in mid-gap is 0 in r²SCAN, −2 in rev-vdW-DF2. The shift of VASP's values is 0.29 eV downwards. The 4f electrons of Dy are held in the core, in the metal too, which may move all these values alike by some tenths of an eV.", "r²SCAN": 10.18, "rev-vdW-DF2": 9.75}, {"member": "Pb", "note": "The shift of VASP's values is 0.30 eV downwards. The 4f electrons of Dy are held in the core, in the metal too, which may move all these values alike by some tenths of an eV.", "r²SCAN": 7.16, "rev-vdW-DF2": 6.71}, {"member": "Bi", "note": "The shift of VASP's values is 0.23 eV downwards. The 4f electrons of Dy are held in the core, in the metal too, which may move all these values alike by some tenths of an eV.", "r²SCAN": 6.52, "rev-vdW-DF2": 5.99}], "agreement": {"margin": 0.1, "rev-vdW-DF2 against r²SCAN": {"on_each_member's_sign": {"agree": 46, "disagree": 0, "too_close_to_tell": 2}, "on_each_pair's_order": {"agree": 1079, "disagree": 16, "too_close_to_tell": 33}, "mean_difference": -0.134, "mean_absolute_difference_as_percent_of_the_mean_size": 4.7, "mean_absolute_difference_in_changes_between_members_as_percent_of_their_mean_size": 8.2}}}, {"quantity": "its charge with the Fermi level in mid-gap", "methods_and_checks": ["Each member is one guest atom in a supercell at one k-point, corrected for the cell's size, and usually by a larger cell in r²SCAN, which in narrow gaps has four. With VASP its structures were searched for in PBEsol and relaxed in r²SCAN, with rVV10 where that is named. The hybrids HSE06 and DD-RSH-CAM, in our DFT code, start mainly from those and from each other's, and r²SCAN's levels are set against HSE06's band edges, so the three aren't independent. Spin–orbit coupling is left out. Where an element has several sites, members may be on different ones. A value that isn't settled is left out, and the members' own records have further doubts. On 104 measured levels r²SCAN was 14% of the gap off on average, which passed our mark. It missed on 3d metals on a site and in Ge. On 105 measured levels HSE06 was 13% of the gap off on average, which passed our mark. It missed on 3d metals on a site, on interstitials and in Ge. On 98 measured levels DD-RSH-CAM was 16% of the gap off on average, which passed our mark. It missed on 3d metals on a site, on interstitials, in Ge, on single acceptors, on interstitial hydrogen and on 3d metals. The tests of the method as it's run here weren't blind: the calculation, and our rules for which values count, were refined after results on those cases had been seen, though nothing was fitted to them. In earlier blind tests against measurement, all three passed our mark on hydrogen and missed it on single donors, and r²SCAN passed it on 3d metals and missed it on single acceptors. In the tallies, a charge of 0 or two equal charges count as too close to tell."], "members": [{"member": "Li", "note": "It was also given starting structures that our other runs suggested, which other members may have lacked.", "r²SCAN": -2.0, "HSE06": -2.0}, {"member": "Be", "r²SCAN": -1.0, "HSE06": -1.0}, {"member": "B", "r²SCAN": 0.0, "HSE06": 0.0, "DD-RSH-CAM": 0.0}, {"member": "C", "r²SCAN": 1.0, "HSE06": 1.0, "DD-RSH-CAM": 1.0}, {"member": "Na", "r²SCAN": -2.0, "HSE06": -2.0, "DD-RSH-CAM": -2.0}, {"member": "Mg", "r²SCAN": -1.0, "HSE06": -1.0, "DD-RSH-CAM": -1.0}, {"member": "Al", "r²SCAN": 0.0, "HSE06": 0.0}, {"member": "Si", "r²SCAN": 1.0, "HSE06": 1.0, "DD-RSH-CAM": 1.0}, {"member": "P", "r²SCAN": 2.0, "HSE06": 2.0, "DD-RSH-CAM": 2.0}, {"member": "K", "note": "In HSE06 and DD-RSH-CAM a state came from a start with a further trapped hole, which r²SCAN wasn't given.", "r²SCAN": -2.0, "HSE06": -2.0, "DD-RSH-CAM": -2.0}, {"member": "Ca", "r²SCAN": -1.0, "HSE06": -1.0, "DD-RSH-CAM": -1.0}, {"member": "Sc", "r²SCAN": 0.0, "HSE06": 0.0, "DD-RSH-CAM": 0.0}, {"member": "Ti", "r²SCAN": 1.0, "HSE06": 1.0, "DD-RSH-CAM": 1.0}, {"member": "V", "r²SCAN": 1.0, "HSE06": 0.0, "DD-RSH-CAM": 0.0}, {"member": "Cr", "r²SCAN": 0.0, "HSE06": 0.0, "DD-RSH-CAM": 0.0}, {"member": "Fe", "r²SCAN": 0.0, "HSE06": 0.0, "DD-RSH-CAM": 0.0}, {"member": "Co", "note": "At a charge of +3 the larger supercell gave no usable energy for its lowest state.", "r²SCAN": -1.0, "HSE06": -1.0, "DD-RSH-CAM": -1.0}, {"member": "Ni", "r²SCAN": -1.0, "HSE06": -1.0, "DD-RSH-CAM": -1.0}, {"member": "Cu", "note": "It was also given starting structures that our other runs suggested, which other members may have lacked.", "r²SCAN": -1.0, "HSE06": -1.0, "DD-RSH-CAM": -1.0}, {"member": "Zn", "r²SCAN": -1.0, "HSE06": -1.0, "DD-RSH-CAM": -1.0}, {"member": "Ga", "r²SCAN": 0.0, "HSE06": 0.0, "DD-RSH-CAM": 0.0}, {"member": "Ge", "r²SCAN": 1.0, "HSE06": 1.0, "DD-RSH-CAM": 1.0}, {"member": "As", "r²SCAN": 0.0, "HSE06": 0.0, "DD-RSH-CAM": 2.0}, {"member": "Sr", "r²SCAN": -1.0, "HSE06": -1.0, "DD-RSH-CAM": -1.0}, {"member": "Y", "r²SCAN": 0.0, "DD-RSH-CAM": 0.0}, {"member": "Zr", "r²SCAN": 1.0, "HSE06": 1.0, "DD-RSH-CAM": 1.0}, {"member": "Nb", "r²SCAN": 2.0, "HSE06": 2.0, "DD-RSH-CAM": 2.0}, {"member": "Mo", "r²SCAN": 2.0, "HSE06": 1.0, "DD-RSH-CAM": 1.0}, {"member": "Ru", "note": "It has no larger supercell.", "r²SCAN": 1.0, "HSE06": 1.0, "DD-RSH-CAM": 1.0}, {"member": "Rh", "r²SCAN": 0.0, "HSE06": 0.0, "DD-RSH-CAM": 0.0}, {"member": "Pd", "r²SCAN": -1.0, "HSE06": -1.0, "DD-RSH-CAM": -1.0}, {"member": "Ag", "r²SCAN": -2.0, "HSE06": -2.0, "DD-RSH-CAM": -2.0}, {"member": "Cd", "r²SCAN": -1.0, "HSE06": -1.0, "DD-RSH-CAM": -1.0}, {"member": "In", "r²SCAN": 0.0, "HSE06": 0.0, "DD-RSH-CAM": 0.0}, {"member": "Sn", "r²SCAN": 1.0, "HSE06": 1.0, "DD-RSH-CAM": 1.0}, {"member": "Sb", "note": "It was also given starting structures that our other runs suggested, which other members may have lacked.", "r²SCAN": 2.0, "HSE06": 2.0, "DD-RSH-CAM": 2.0}, {"member": "Ba", "r²SCAN": -1.0, "HSE06": -1.0, "DD-RSH-CAM": -1.0}, {"member": "La", "r²SCAN": 0.0, "HSE06": 0.0, "DD-RSH-CAM": 0.0}, {"member": "Ce", "r²SCAN": 1.0, "HSE06": 1.0, "DD-RSH-CAM": 1.0}, {"member": "Er", "note": "Its 4f electrons are held in the core.", "r²SCAN": 0.0, "DD-RSH-CAM": 0.0}, {"member": "Hf", "r²SCAN": 1.0, "HSE06": 1.0, "DD-RSH-CAM": 1.0}, {"member": "Ta", "r²SCAN": 2.0, "HSE06": 2.0, "DD-RSH-CAM": 2.0}, {"member": "W", "r²SCAN": 3.0, "HSE06": 2.0, "DD-RSH-CAM": 3.0}, {"member": "Re", "r²SCAN": 1.0, "HSE06": 1.0, "DD-RSH-CAM": 1.0}, {"member": "Pt", "r²SCAN": -1.0, "HSE06": -1.0, "DD-RSH-CAM": 1.0}, {"member": "Au", "r²SCAN": 0.0, "HSE06": 0.0}, {"member": "Pb", "r²SCAN": -1.0, "HSE06": -1.0, "DD-RSH-CAM": 1.0}, {"member": "Bi", "r²SCAN": 0.0, "HSE06": 0.0, "DD-RSH-CAM": 0.0}], "agreement": {"all methods": {"on_each_member's_sign": {"agree": 31, "disagree": 2, "too_close_to_tell": 15}, "on_each_pair's_order": {"agree": 795, "disagree": 36, "too_close_to_tell": 289}}, "HSE06 against r²SCAN": {"on_each_member's_sign": {"agree": 33, "disagree": 0, "too_close_to_tell": 13}, "on_each_pair's_order": {"agree": 794, "disagree": 0, "too_close_to_tell": 241}, "mean_difference": -0.0652, "mean_absolute_difference_as_percent_of_the_mean_size": 6.7, "mean_absolute_difference_in_changes_between_members_as_percent_of_their_mean_size": 9.0}, "DD-RSH-CAM against r²SCAN": {"on_each_member's_sign": {"agree": 29, "disagree": 2, "too_close_to_tell": 13}, "on_each_pair's_order": {"agree": 663, "disagree": 36, "too_close_to_tell": 247}, "mean_difference": 0.0909, "mean_absolute_difference_as_percent_of_the_mean_size": 19.0, "mean_absolute_difference_in_changes_between_members_as_percent_of_their_mean_size": 25.6}}}, {"quantity": "the distance from the guest to its nearest atom at that charge, in Å", "methods_and_checks": ["It is VASP's, in the first supercell, after a search in PBEsol, and wasn't checked against measurement. Each functional relaxes from the last one's structure, and stops once it's predicted to gain under 8 meV more (16 in r²SCAN, after its first step), so distances may be a few hundredths of an Å off its own minimum, or still the last one's."], "members": [{"member": "Li", "note": "It was also given starting structures that our other runs suggested, which other members may have lacked.", "r²SCAN": 2.35}, {"member": "Be", "r²SCAN": 1.61}, {"member": "B", "r²SCAN": 1.4}, {"member": "C", "r²SCAN": 1.28}, {"member": "Na", "r²SCAN": 2.43}, {"member": "Mg", "r²SCAN": 2.23}, {"member": "Al", "r²SCAN": 2.05}, {"member": "Si", "r²SCAN": 1.69}, {"member": "P", "r²SCAN": 1.54}, {"member": "K", "note": "In HSE06 and DD-RSH-CAM a state came from a start with a further trapped hole, which r²SCAN wasn't given.", "r²SCAN": 2.57}, {"member": "Ca", "r²SCAN": 2.36}, {"member": "Sc", "r²SCAN": 2.17}, {"member": "Ti", "r²SCAN": 2.02}, {"member": "V", "r²SCAN": 1.88}, {"member": "Cr", "r²SCAN": 2.1}, {"member": "Fe", "r²SCAN": 2.14}, {"member": "Co", "note": "At a charge of +3 the larger supercell gave no usable energy for its lowest state.", "r²SCAN": 2.18}, {"member": "Ni", "r²SCAN": 2.2}, {"member": "Cu", "note": "It was also given starting structures that our other runs suggested, which other members may have lacked.", "r²SCAN": 2.1}, {"member": "Zn", "r²SCAN": 2.22}, {"member": "Ga", "r²SCAN": 2.1}, {"member": "Ge", "r²SCAN": 1.99}, {"member": "As", "r²SCAN": 1.86}, {"member": "Sr", "r²SCAN": 2.46}, {"member": "Y", "r²SCAN": 2.28}, {"member": "Zr", "r²SCAN": 2.14}, {"member": "Nb", "r²SCAN": 2.03}, {"member": "Mo", "r²SCAN": 2.02}, {"member": "Ru", "note": "It has no larger supercell.", "r²SCAN": 2.07}, {"member": "Rh", "r²SCAN": 2.14}, {"member": "Pd", "r²SCAN": 2.33}, {"member": "Ag", "r²SCAN": 2.48}, {"member": "Cd", "r²SCAN": 2.36}, {"member": "In", "r²SCAN": 2.23}, {"member": "Sn", "r²SCAN": 2.12}, {"member": "Sb", "note": "It was also given starting structures that our other runs suggested, which other members may have lacked.", "r²SCAN": 2.03}, {"member": "Ba", "r²SCAN": 2.55}, {"member": "La", "r²SCAN": 2.39}, {"member": "Ce", "r²SCAN": 2.26}, {"member": "Er", "note": "Its 4f electrons are held in the core.", "r²SCAN": 2.26}, {"member": "Hf", "r²SCAN": 2.12}, {"member": "Ta", "r²SCAN": 1.99}, {"member": "W", "r²SCAN": 1.95}, {"member": "Re", "r²SCAN": 2.09}, {"member": "Pt", "r²SCAN": 2.01}, {"member": "Au", "r²SCAN": 2.01}, {"member": "Pb", "r²SCAN": 2.49}, {"member": "Bi", "r²SCAN": 2.37}]}, {"quantity": "the acceptor level, at which it turns negative, in eV above the valence-band top", "methods_and_checks": ["Each member is one guest atom in a supercell at one k-point, corrected for the cell's size, and usually by a larger cell in r²SCAN, which in narrow gaps has four. With VASP its structures were searched for in PBEsol and relaxed in r²SCAN, with rVV10 where that is named. The hybrids HSE06 and DD-RSH-CAM, in our DFT code, start mainly from those and from each other's, and r²SCAN's levels are set against HSE06's band edges, so the three aren't independent. Spin–orbit coupling is left out. Where an element has several sites, members may be on different ones. A value that isn't settled is left out, and the members' own records have further doubts. On 104 measured levels r²SCAN was 14% of the gap off on average, which passed our mark. It missed on 3d metals on a site and in Ge. On 105 measured levels HSE06 was 13% of the gap off on average, which passed our mark. It missed on 3d metals on a site, on interstitials and in Ge. On 98 measured levels DD-RSH-CAM was 16% of the gap off on average, which passed our mark. It missed on 3d metals on a site, on interstitials, in Ge, on single acceptors, on interstitial hydrogen and on 3d metals. The tests of the method as it's run here weren't blind: the calculation, and our rules for which values count, were refined after results on those cases had been seen, though nothing was fitted to them. In earlier blind tests against measurement, all three passed our mark on hydrogen and missed it on single donors, and r²SCAN passed it on 3d metals and missed it on single acceptors. A level in the gap is never negative, so the tally of signs says nothing here."], "members": [{"member": "Be", "note": "It rests on a trapped carrier's orbital in r²SCAN. It isn't settled in HSE06.", "r²SCAN": 1.48, "DD-RSH-CAM": 2.39}, {"member": "B", "r²SCAN": 5.08, "HSE06": 5.06, "DD-RSH-CAM": 5.97}, {"member": "C", "note": "It is (+1/−1) in each method.", "r²SCAN": 3.55, "HSE06": 3.74, "DD-RSH-CAM": 4.81}, {"member": "Na", "note": "It is (+2/−1) in DD-RSH-CAM. It isn't settled in r²SCAN.", "HSE06": 1.01, "DD-RSH-CAM": 1.92}, {"member": "Mg", "note": "It is (+1/−1) in HSE06 and DD-RSH-CAM. It rests on a trapped carrier's orbital in r²SCAN.", "r²SCAN": 1.15, "HSE06": 0.91, "DD-RSH-CAM": 1.93}, {"member": "Al", "note": "None is counted, though there may be one, in r²SCAN and HSE06. It isn't settled in DD-RSH-CAM."}, {"member": "P", "note": "None is counted, though there may be one, in each method."}, {"member": "K", "note": "It isn't settled in r²SCAN. In HSE06 and DD-RSH-CAM a state came from a start with a further trapped hole, which r²SCAN wasn't given.", "HSE06": 0.85, "DD-RSH-CAM": 2.06}, {"member": "Ca", "note": "It is (+1/−1) in HSE06 and DD-RSH-CAM. It rests on a trapped carrier's orbital in r²SCAN.", "r²SCAN": 0.97, "HSE06": 0.76, "DD-RSH-CAM": 1.73}, {"member": "Sc", "note": "None is counted, though there may be one, in each method."}, {"member": "Ti", "r²SCAN": 5.24, "HSE06": 5.36, "DD-RSH-CAM": 6.37}, {"member": "V", "r²SCAN": 4.38, "HSE06": 4.45, "DD-RSH-CAM": 5.34}, {"member": "Cr", "r²SCAN": 4.61, "HSE06": 4.43, "DD-RSH-CAM": 5.24}, {"member": "Fe", "r²SCAN": 3.61, "HSE06": 3.43, "DD-RSH-CAM": 4.8}, {"member": "Co", "note": "At a charge of +3 the larger supercell gave no usable energy for its lowest state.", "r²SCAN": 2.52, "HSE06": 2.27, "DD-RSH-CAM": 3.2}, {"member": "Ni", "r²SCAN": 1.86, "HSE06": 1.43, "DD-RSH-CAM": 2.11}, {"member": "Cu", "note": "It was also given starting structures that our other runs suggested, which other members may have lacked.", "r²SCAN": 2.18, "HSE06": 1.72, "DD-RSH-CAM": 2.1}, {"member": "Ga", "note": "It is (0/−2) in each method.", "r²SCAN": 4.65, "HSE06": 4.85, "DD-RSH-CAM": 6.0}, {"member": "Ge", "note": "It is (+1/−1) in each method.", "r²SCAN": 3.59, "HSE06": 3.78, "DD-RSH-CAM": 4.9}, {"member": "As", "note": "It is (0/−2) in each method.", "r²SCAN": 4.37, "HSE06": 4.5, "DD-RSH-CAM": 5.56}, {"member": "Sr", "note": "It is (+1/−1) in HSE06 and DD-RSH-CAM. It rests on a trapped carrier's orbital in r²SCAN.", "r²SCAN": 0.98, "HSE06": 0.77, "DD-RSH-CAM": 1.75}, {"member": "Y", "note": "None was found in r²SCAN. It isn't settled in HSE06 and DD-RSH-CAM."}, {"member": "Zr", "note": "None is counted, though there may be one, in r²SCAN.", "HSE06": 5.4, "DD-RSH-CAM": 6.4}, {"member": "Nb", "r²SCAN": 4.99, "HSE06": 5.15, "DD-RSH-CAM": 6.11}, {"member": "Mo", "note": "None was found in HSE06.", "r²SCAN": 5.43, "DD-RSH-CAM": 6.56}, {"member": "Ru", "note": "It has no larger supercell.", "r²SCAN": 3.85, "HSE06": 3.92, "DD-RSH-CAM": 4.86}, {"member": "Rh", "r²SCAN": 3.85, "HSE06": 3.88, "DD-RSH-CAM": 4.64}, {"member": "Pd", "r²SCAN": 2.67, "HSE06": 2.58, "DD-RSH-CAM": 3.08}, {"member": "Ag", "r²SCAN": 2.02, "HSE06": 1.81, "DD-RSH-CAM": 2.55}, {"member": "In", "note": "It is (0/−2) in each method.", "r²SCAN": 4.78, "HSE06": 4.92, "DD-RSH-CAM": 5.99}, {"member": "Sn", "note": "It is (+1/−1) in each method.", "r²SCAN": 3.98, "HSE06": 4.13, "DD-RSH-CAM": 5.29}, {"member": "Sb", "note": "It is (0/−2) in r²SCAN. It isn't settled in HSE06 and DD-RSH-CAM. It was also given starting structures that our other runs suggested, which other members may have lacked.", "r²SCAN": 4.58}, {"member": "Ba", "note": "It is (+1/−1) in HSE06 and DD-RSH-CAM. It rests on a trapped carrier's orbital in r²SCAN.", "r²SCAN": 1.11, "HSE06": 0.86, "DD-RSH-CAM": 1.83}, {"member": "La", "r²SCAN": 5.31, "HSE06": 5.34, "DD-RSH-CAM": 6.27}, {"member": "Ce", "r²SCAN": 5.34, "HSE06": 5.38, "DD-RSH-CAM": 6.31}, {"member": "Er", "note": "None was found in r²SCAN. It isn't settled in HSE06 and DD-RSH-CAM. Its 4f electrons are held in the core."}, {"member": "Hf", "note": "It is (+1/−1) in r²SCAN. It isn't settled in HSE06 and DD-RSH-CAM.", "r²SCAN": 5.37}, {"member": "Ta", "r²SCAN": 5.13, "HSE06": 5.17, "DD-RSH-CAM": 6.16}, {"member": "W", "note": "None was found in HSE06.", "r²SCAN": 5.43, "DD-RSH-CAM": 6.55}, {"member": "Re", "note": "None was found in HSE06.", "r²SCAN": 5.29, "DD-RSH-CAM": 6.57}, {"member": "Pt", "note": "It is (+1/−1) in HSE06.", "r²SCAN": 2.61, "HSE06": 2.64, "DD-RSH-CAM": 3.53}, {"member": "Au", "note": "It is (0/−2) in each method.", "r²SCAN": 2.74, "HSE06": 2.79, "DD-RSH-CAM": 3.66}, {"member": "Pb", "note": "It is (+1/−1) in each method.", "r²SCAN": 2.56, "HSE06": 2.7, "DD-RSH-CAM": 3.79}, {"member": "Bi", "note": "It is (0/−2) in each method.", "r²SCAN": 4.73, "HSE06": 4.78, "DD-RSH-CAM": 5.72}], "agreement": {"margin": 0.05, "all methods": {"on_each_member's_sign": {"agree": 37, "disagree": 0}, "on_each_pair's_order": {"agree": 602, "disagree": 19, "too_close_to_tell": 33}}, "r²SCAN against DD-RSH-CAM": {"on_each_member's_sign": {"agree": 34, "disagree": 0}, "on_each_pair's_order": {"agree": 517, "disagree": 16, "too_close_to_tell": 28}, "mean_difference": -0.93, "mean_absolute_difference_as_percent_of_the_mean_size": 20.7, "mean_absolute_difference_in_changes_between_members_as_percent_of_their_mean_size": 18.1}, "HSE06 against DD-RSH-CAM": {"on_each_member's_sign": {"agree": 33, "disagree": 0}, "on_each_pair's_order": {"agree": 496, "disagree": 7, "too_close_to_tell": 25}, "mean_difference": -0.946, "mean_absolute_difference_as_percent_of_the_mean_size": 22.0, "mean_absolute_difference_in_changes_between_members_as_percent_of_their_mean_size": 10.4}}}, {"quantity": "the donor level, at which it stops being positive, in eV below the conduction-band bottom", "methods_and_checks": ["Each member is one guest atom in a supercell at one k-point, corrected for the cell's size, and usually by a larger cell in r²SCAN, which in narrow gaps has four. With VASP its structures were searched for in PBEsol and relaxed in r²SCAN, with rVV10 where that is named. The hybrids HSE06 and DD-RSH-CAM, in our DFT code, start mainly from those and from each other's, and r²SCAN's levels are set against HSE06's band edges, so the three aren't independent. Spin–orbit coupling is left out. Where an element has several sites, members may be on different ones. A value that isn't settled is left out, and the members' own records have further doubts. On 104 measured levels r²SCAN was 14% of the gap off on average, which passed our mark. It missed on 3d metals on a site and in Ge. On 105 measured levels HSE06 was 13% of the gap off on average, which passed our mark. It missed on 3d metals on a site, on interstitials and in Ge. On 98 measured levels DD-RSH-CAM was 16% of the gap off on average, which passed our mark. It missed on 3d metals on a site, on interstitials, in Ge, on single acceptors, on interstitial hydrogen and on 3d metals. The tests of the method as it's run here weren't blind: the calculation, and our rules for which values count, were refined after results on those cases had been seen, though nothing was fitted to them. In earlier blind tests against measurement, all three passed our mark on hydrogen and missed it on single donors, and r²SCAN passed it on 3d metals and missed it on single acceptors. A level in the gap is never negative, so the tally of signs says nothing here."], "members": [{"member": "B", "note": "It rests on a trapped carrier's orbital in r²SCAN.", "r²SCAN": 4.14, "HSE06": 4.5, "DD-RSH-CAM": 4.51}, {"member": "C", "note": "It is (+1/−1) in each method.", "r²SCAN": 1.9, "HSE06": 1.72, "DD-RSH-CAM": 1.92}, {"member": "Na", "note": "It is (+2/0) in HSE06. It is (+2/−1) in DD-RSH-CAM. None is counted, though there may be one, in r²SCAN.", "HSE06": 4.49, "DD-RSH-CAM": 4.81}, {"member": "Mg", "note": "It is (+1/−1) in HSE06 and DD-RSH-CAM. It isn't settled in r²SCAN.", "HSE06": 4.55, "DD-RSH-CAM": 4.79}, {"member": "Al", "note": "It is (+2/0) in HSE06. It rests on a trapped carrier's orbital in r²SCAN. It isn't settled in DD-RSH-CAM.", "r²SCAN": 4.41, "HSE06": 4.72}, {"member": "Si", "note": "It isn't settled in r²SCAN.", "HSE06": 0.61, "DD-RSH-CAM": 0.95}, {"member": "P", "note": "It is (+2/0) in each method.", "r²SCAN": 2.21, "HSE06": 2.13, "DD-RSH-CAM": 2.28}, {"member": "K", "note": "None is counted, though there may be one, in each method. In HSE06 and DD-RSH-CAM a state came from a start with a further trapped hole, which r²SCAN wasn't given."}, {"member": "Ca", "note": "It is (+1/−1) in HSE06 and DD-RSH-CAM. It isn't settled in r²SCAN.", "HSE06": 4.7, "DD-RSH-CAM": 4.99}, {"member": "Sc", "note": "None is counted, though there may be one, in each method."}, {"member": "Ti", "r²SCAN": 1.5, "HSE06": 1.75, "DD-RSH-CAM": 2.34}, {"member": "V", "r²SCAN": 2.52, "HSE06": 2.77, "DD-RSH-CAM": 3.7}, {"member": "Cr", "r²SCAN": 3.65, "HSE06": 4.02, "DD-RSH-CAM": 5.12}, {"member": "Fe", "r²SCAN": 4.01, "HSE06": 4.52, "DD-RSH-CAM": 5.18}, {"member": "Co", "note": "At a charge of +3 the larger supercell gave no usable energy for its lowest state.", "r²SCAN": 3.96, "HSE06": 4.62, "DD-RSH-CAM": 5.12}, {"member": "Ni", "r²SCAN": 3.82, "HSE06": 4.31, "DD-RSH-CAM": 5.23}, {"member": "Cu", "note": "It is (+2/0) in HSE06. It was also given starting structures that our other runs suggested, which other members may have lacked.", "r²SCAN": 4.54, "HSE06": 4.82, "DD-RSH-CAM": 4.9}, {"member": "Ga", "note": "It is (+2/0) in HSE06 and DD-RSH-CAM. It rests on a trapped carrier's orbital in r²SCAN.", "r²SCAN": 4.57, "HSE06": 4.87, "DD-RSH-CAM": 5.12}, {"member": "Ge", "note": "It is (+1/−1) in each method.", "r²SCAN": 1.87, "HSE06": 1.68, "DD-RSH-CAM": 1.83}, {"member": "As", "note": "It is (+2/0) in each method.", "r²SCAN": 2.99, "HSE06": 2.79, "DD-RSH-CAM": 2.98}, {"member": "Sr", "note": "It is (+1/−1) in HSE06 and DD-RSH-CAM. It isn't settled in r²SCAN.", "HSE06": 4.69, "DD-RSH-CAM": 4.98}, {"member": "Y", "note": "None was found in r²SCAN. It isn't settled in HSE06 and DD-RSH-CAM."}, {"member": "Zr", "note": "It rests on a trapped carrier's orbital in r²SCAN.", "r²SCAN": 0.95, "HSE06": 0.39, "DD-RSH-CAM": 0.65}, {"member": "Nb", "r²SCAN": 0.94, "HSE06": 0.93, "DD-RSH-CAM": 1.28}, {"member": "Mo", "r²SCAN": 2.16, "HSE06": 2.18, "DD-RSH-CAM": 2.69}, {"member": "Ru", "note": "It has no larger supercell.", "r²SCAN": 2.41, "HSE06": 2.56, "DD-RSH-CAM": 2.99}, {"member": "Rh", "r²SCAN": 3.48, "HSE06": 3.68, "DD-RSH-CAM": 4.21}, {"member": "Pd", "r²SCAN": 3.06, "HSE06": 3.15, "DD-RSH-CAM": 3.78}, {"member": "Ag", "r²SCAN": 4.19, "HSE06": 4.39, "DD-RSH-CAM": 4.97}, {"member": "In", "note": "None was found in r²SCAN. None is counted, though there may be one, in HSE06. It isn't settled in DD-RSH-CAM."}, {"member": "Sn", "note": "It is (+1/−1) in each method.", "r²SCAN": 1.47, "HSE06": 1.33, "DD-RSH-CAM": 1.44}, {"member": "Sb", "note": "It is (+2/0) in each method. It was also given starting structures that our other runs suggested, which other members may have lacked.", "r²SCAN": 2.29, "HSE06": 2.22, "DD-RSH-CAM": 2.34}, {"member": "Ba", "note": "It is (+1/−1) in HSE06 and DD-RSH-CAM. It isn't settled in r²SCAN.", "HSE06": 4.6, "DD-RSH-CAM": 4.89}, {"member": "La", "note": "None is counted, though there may be one, in each method."}, {"member": "Ce", "r²SCAN": 2.03, "HSE06": 2.27, "DD-RSH-CAM": 2.51}, {"member": "Er", "note": "None was found in r²SCAN. It isn't settled in HSE06 and DD-RSH-CAM. Its 4f electrons are held in the core."}, {"member": "Hf", "note": "It is (+1/−1) in r²SCAN. It isn't settled in HSE06 and DD-RSH-CAM.", "r²SCAN": 0.08}, {"member": "Ta", "r²SCAN": 0.82, "HSE06": 0.72, "DD-RSH-CAM": 0.97}, {"member": "W", "r²SCAN": 1.43, "HSE06": 1.33, "DD-RSH-CAM": 1.76}, {"member": "Re", "r²SCAN": 1.05, "HSE06": 0.89, "DD-RSH-CAM": 1.13}, {"member": "Pt", "note": "It is (+1/−1) in HSE06.", "r²SCAN": 2.86, "HSE06": 2.83, "DD-RSH-CAM": 3.29}, {"member": "Au", "note": "It is (+2/0) in HSE06. It rests on a trapped carrier's orbital in r²SCAN.", "r²SCAN": 4.07, "HSE06": 4.33, "DD-RSH-CAM": 4.63}, {"member": "Pb", "note": "It is (+1/−1) in each method.", "r²SCAN": 2.9, "HSE06": 2.76, "DD-RSH-CAM": 2.94}, {"member": "Bi", "note": "It is (+2/0) in each method.", "r²SCAN": 3.72, "HSE06": 3.6, "DD-RSH-CAM": 3.78}], "agreement": {"margin": 0.05, "all methods": {"on_each_member's_sign": {"agree": 37, "disagree": 0}, "on_each_pair's_order": {"agree": 574, "disagree": 58, "too_close_to_tell": 28}}, "DD-RSH-CAM against HSE06": {"on_each_member's_sign": {"agree": 36, "disagree": 0}, "on_each_pair's_order": {"agree": 557, "disagree": 39, "too_close_to_tell": 34}, "mean_difference": 0.369, "mean_absolute_difference_as_percent_of_the_mean_size": 12.3, "mean_absolute_difference_in_changes_between_members_as_percent_of_their_mean_size": 15.9}, "r²SCAN against HSE06": {"on_each_member's_sign": {"agree": 31, "disagree": 0}, "on_each_pair's_order": {"agree": 435, "disagree": 11, "too_close_to_tell": 19}, "mean_difference": -0.0923, "mean_absolute_difference_as_percent_of_the_mean_size": 7.9, "mean_absolute_difference_in_changes_between_members_as_percent_of_their_mean_size": 18.6}}}]}